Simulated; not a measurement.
{"formula": "MgCoF4", "space_group": "I4_1md", "property": "Bader charges", "method": {"name": "r²SCAN+U (U = 2.3 eV on Co), with Bader's analysis of the density", "program": "our DFT code", "known_error": "In our tests on over 100 crystals, our DFT code's and VASP's mean charges of an element differed by 0.01 e in the median, and by about 0.3 e at most, in perchlorates, where our DFT code's match a calculation with all the electrons."}, "notes": ["A Bader charge is not an oxidation state: in a salt it's usually smaller, and in an alloy it also counts how the atoms share the space.", "Our own script averages the atoms' charges, and gives any maximum of the density on a bond between two like atoms of a non-metal or metalloid to those atoms.", "The remaining notes are on the crystal's structure and ground state.", "In our tests on five chlorides and bromides, the gap in r²SCAN with a U was up to 1.5 eV too narrow. We have tested no fluoride, whose gap may be several eV too narrow.", "r²SCAN+U can choose the wrong magnetic order, or give one to a crystal that really has none."], "values": {"mean_charges_e": {"Mg": 1.8, "Co": 1.56, "F": -0.84}, "mean_basin_volumes_Å3": {"Mg": 4.5, "Co": 9.2, "F": 13.5}}, "structure": {"cell": {"a": 6.591, "c": 6.232}, "sites": [["Mg", "4a", 0, 0, 0], ["Co", "4a", 0, 0, 0.4971], ["F", "8b", 0, 0.1953, 0.7554], ["F", "8b", 0, 0.1979, 0.2411]], "relaxed_in": "r²SCAN+U (U = 2.3 eV on Co)", "starting_structure": "a calculated one from the Alexandria database"}, "ground_state": {"method": "r²SCAN+U", "program": "our DFT code", "energy_above_hull_meV_per_atom": 2, "magnetic_order": "antiferromagnetic"}, "run_times": {"this_property": ["Our DFT code, r²SCAN+U single point with Bader charges (12 atoms, 256 k-points, spin-polarised): 68 s on 4 vCPUs (AMD EPYC)."]}}